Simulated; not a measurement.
{"formula": "BaMnCuAs2", "space_group": "I-4m2", "property": "orbital make-up of the electronic states", "method": {"name": "r²SCAN, with Löwdin's projections of the states", "program": "our DFT code", "known_error": "In our tests on 61 crystals, our DFT code and VASP agreed within 0.05 eV on a centre and 1 point on a share nine times in ten, but another choice of orbitals often changes a share by 10 to 60% of itself, and typically moves a centre by 0.1 eV, or by 0.3 for an early metal's d and 0.7 for a metal's p."}, "notes": ["Our DFT code projects the states on free atoms' orbitals, made orthogonal by Löwdin's method, and our own script averages over energy, so counts and shares are approximate.", "A shell's centre is the mean energy of the middle 80% of its filled states, over all its element's atoms, and its marks are the means around their 10% and 90% points. Its count includes its share of the bonds, so a formally empty shell has one too.", "Energies are from the Fermi level, and states are counted down to −12 eV, or −17 for Ba 5p, As 4s and As 4p. A shell may have gaps between its marks, so its centre is a mean and needn't be a level. Weight in a distant band can pull a mark far out, and the centre too.", "Densities of states are of both spins, and are converged to about 5%, except beside narrow peaks and in dips. Those at the Fermi level are averaged over about 0.1 eV, so beside a steep edge they take in its tail.", "The rest of the states lies in shells that aren't named, such as most elements' outer s, or in no orbital, as between the atoms. Most metals' empty p shells aren't projected on, so their neighbours' counts and shares take in part of that weight.", "The empty d shell of Ba is projected on for the shares, and not for the counts.", "The d shell of Ba is wide enough to take in part of the neighbours' states, so its weight at the Fermi level can be too high.", "These states are calculated without spin–orbit coupling, which would split Ba 5p.", "The remaining notes are on the crystal's structure and ground state.", "r²SCAN can give a metal moments that are too large, or that the real one lacks, and can choose the wrong order."], "structure": {"cell": {"a": 4.141, "c": 12.908}, "sites": [["Ba", "2a", 0, 0, 0], ["Mn", "2c", 0, 0.5, 0.25], ["Cu", "2d", 0, 0.5, 0.75], ["As", "4e", 0, 0, 0.3575]], "relaxed_in": "r²SCAN", "starting_structure": "a calculated one from the Alexandria database"}, "values": {"filled_shells": {"Ba 5p": {"electrons_per_atom": 6.0, "centre_eV": -13.89, "lower_mark_eV": -14.2, "upper_mark_eV": -13.1}, "Mn 3d": {"electrons_per_atom": 5.5, "centre_eV": -3.3, "lower_mark_eV": -4.6, "upper_mark_eV": -1.3}, "Cu 3d": {"electrons_per_atom": 9.7, "centre_eV": -2.95, "lower_mark_eV": -4.0, "upper_mark_eV": -1.6}, "As 4s": {"electrons_per_atom": 1.8, "centre_eV": -11.06, "lower_mark_eV": -11.9, "upper_mark_eV": -7.4}, "As 4p": {"electrons_per_atom": 4.4, "centre_eV": -2.97, "lower_mark_eV": -4.9, "upper_mark_eV": -0.8}}, "states_at_the_fermi_level_per_eV_per_atom": 0.25, "mean_states_per_eV_per_atom_in_ranges_from_the_fermi_level": {"−1.5 to 0 eV": 0.53, "−0.3 to 0 eV": 0.25, "0 to 0.3 eV": 0.25, "0 to 1.5 eV": 0.41}, "shares_at_the_fermi_level_percent": {"As 4p": 56, "Ba 5d": 13, "Mn 3d": 13, "Cu 3d": 10, "As 4s": 2, "the rest": 7}, "states_at_the_fermi_level_per_eV_per_atom_of_its_element": {"Ba 5d": 0.16, "Mn 3d": 0.16, "Cu 3d": 0.12, "As 4s": 0.01, "As 4p": 0.36}}, "ground_state": {"method": "r²SCAN", "program": "our DFT code", "energy_above_hull_meV_per_atom": 4, "magnetic_order": "ferromagnetic"}, "notes_on_the_results": {"notes": ["Within 1.5 eV of the Fermi level the density of states, per eV and atom and averaged over about 0.1 eV, is highest (0.81) at +1.15 eV. Within 1.5 eV of the Fermi level it is lowest (0.21) at +0.40 eV."]}, "run_times": {"this_property": ["Our DFT code, r²SCAN single point with density of states, 2 runs (5 atoms, 9×9×9 k-mesh, 17×17×17 k-mesh for the density of states, spin-polarised): 46 to 48 s each on 16 vCPUs (AMD EPYC).", "Of these, the runs added for the analysis of the shells (methods run: r²SCAN) used 13 vCPU-minutes.", "Of these, the runs added for the analysis of the Fermi level (methods run: r²SCAN) used 12 vCPU-minutes.", "A calculation may also rest on runs that weren't added for it."]}}